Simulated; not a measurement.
{"formula": "Sr2Pt3AgIn4", "space_group": "P-4m2", "property": "relaxed structure and formation energy", "method": {"name": "r²SCAN", "program": "our DFT code", "known_error": "On alloys and other crystals with few anions or none in our tests, it missed measured formation enthalpies by 0.05 eV per atom and volumes by 1.5% on average. Its competing phases and elements may have used any of our builds. Put on one zero, their energies agreed within 0.13 meV per atom in nine of ten, but about one magnetic run in fifty ended in another state."}, "notes": ["A learned potential took the relaxation's first steps, and DFT finished it. No distortion of lower symmetry was looked for, except any that an order of spins or orbitals brings, so the crystal may be unstable against one.", "The values with spin–orbit coupling rest on a further run, with no atom moved. All the others leave it out. In our tests on six compounds, our DFT code and VASP differed by 0.01 eV per atom on average in the coupling's effect on the formation energy.", "The hull is built from a list of measured and predicted phases of these elements, in the same method. Most of those were relaxed by a learned potential and then loosely by DFT, which in a few left the potential's cell as it was.", "In our tests the cohesive energies of 22 transition metals missed by 0.4 eV per atom on average, and a compound carries its elements' errors in proportion.", "The states at the Fermi level are averaged over about 0.1 eV.", "A label such as Pt1 counts that element's sites, in the structure's order.", "The formation energy is relative to fcc Sr (ferromagnetic in r²SCAN, unlike the real metal; the moments lower that metal by about 8 meV per Sr atom), fcc Pt, fcc Ag and tetragonal In.", "Our list of phases has no other structure of this formula, so none was compared."], "structure": {"cell": {"a": 4.718, "c": 10.708}, "sites": [["Sr", "2g", 0, 0.5, 0.244], ["Pt", "1a", 0, 0, 0], ["Pt", "2g", 0, 0.5, 0.628], ["Ag", "1b", 0.5, 0.5, 0], ["In", "1c", 0.5, 0.5, 0.5], ["In", "1d", 0, 0, 0.5], ["In", "2g", 0, 0.5, 0.8743]], "relaxed_in": "r²SCAN", "before_relaxation": {"source": "a calculated one from the Alexandria database", "space_group": "P-4m2", "cell": {"a": 4.784, "c": 10.691}, "sites": [["Sr", "2g", 0, 0.5, 0.2424], ["Pt", "1a", 0, 0, 0], ["Pt", "2g", 0, 0.5, 0.6261], ["Ag", "1b", 0.5, 0.5, 0], ["In", "1c", 0.5, 0.5, 0.5], ["In", "1d", 0, 0, 0.5], ["In", "2g", 0, 0.5, 0.8743]]}}, "values": {"formation_energy_eV_per_atom": -0.695, "energy_above_hull_meV_per_atom": 40, "cohesive_energy_eV_per_atom": 4.0, "band_gap_eV": 0.0, "states_at_fermi_level_per_eV_per_atom": 0.47, "unenhanced_sommerfeld_coefficient_mJ_per_K2_per_mol_of_atoms": 1.11, "density_g_per_cm3": 9.25, "volume_Å3_per_atom": 23.84, "magnetic_order": "none", "formation_energy_with_spin_orbit_eV_per_atom": -0.673, "band_gap_with_spin_orbit_eV": 0.0, "states_at_fermi_level_with_spin_orbit_per_eV_per_atom": 0.49, "dimensions_of_bonding": 3, "is_polar": false, "nearest_neighbours_Å": {"Pt–In": 2.64, "Ag–In": 2.72, "Sr–Pt": 3.52}, "neighbours": {"Sr": "6 Pt (2 at 3.52 and 4 at 3.61 Å), 2 Ag at 3.52 Å and 8 In (4 at 3.57 and 4 at 3.62 Å)", "Pt1": "4 In at 2.72 Å, 4 Ag at 3.34 Å and 4 Sr at 3.52 Å [distorted cuboctahedron]", "Pt2": "5 In (1 at 2.64 and 4 at 2.73 Å) and 4 Sr at 3.61 Å", "Ag": "4 In at 2.72 Å, 4 Pt at 3.34 Å and 4 Sr at 3.52 Å", "In1 and In2": "4 Pt at 2.73 Å, 4 In at 3.34 Å and 4 Sr at 3.62 Å [distorted cuboctahedron]", "In3": "3 Pt (1 at 2.64 and 2 at 2.72 Å), 2 Ag at 2.72 Å and 4 Sr at 3.57 Å"}, "lowest_mixture_of_other_formulas": [{"formula": "Sr2Pt3In4", "space_group": "P-62m", "share_of_atoms": 0.9, "formation_energy_eV_per_atom": -0.817, "structure_is_from": "the Materials Project"}, {"formula": "Ag", "share_of_atoms": 0.1}], "energy_above_that_mixture_meV_per_atom": 40}, "notes_on_the_results": {"notes": ["No lower state came from starting with parallel or opposed spins."]}, "run_times": {"relaxation_and_ground_state": ["The learned potential PET-MAD, first guess at the structure, which DFT may not use (10 atoms): 9 s on 4 vCPUs (Intel Xeon).", "Our DFT code, r²SCAN single point, 10 runs: from 14 s (10 atoms, 128 k-points, light settings) to 53 s (20 atoms, 64 k-points, spin-polarised, light settings) on 4 vCPUs (AMD EPYC), summing to 4.9 min.", "Our DFT code, r²SCAN single point (20 atoms, 64 k-points, spin-polarised, light settings): 26 s on 16 vCPUs (AMD EPYC).", "Our DFT code, r²SCAN relaxation, 2 runs (10 atoms, 5 steps): 14 s (192 k-points) and 17 s (384 k-points) on 16 vCPUs (AMD EPYC).", "Our DFT code, r²SCAN single point with band energies (10 atoms, 196 k-points, bands at 111 k-points): 17 s on 16 vCPUs (AMD EPYC).", "Our DFT code, r²SCAN single point with density of states (10 atoms, 72 k-points, 576-point k-mesh for the density of states): 29 s on 4 vCPUs (AMD EPYC).", "Our DFT code, r²SCAN+SOC single point with density of states (10 atoms, 72 k-points, 576-point k-mesh for the density of states): 33 s on 16 vCPUs (AMD EPYC).", "Together these used 51 vCPU-minutes."]}}